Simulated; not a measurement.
{"film": "CuAl2", "face": "θ-CuAl₂(001)", "precursor": "Cu(acac)2", "co_reactants": ["AlH(CH3)2"], "abbreviations": {"Hacac": "acetylacetone (enol), C5H8O2", "acac": "acetylacetonate, C5H7O2"}, "about": "A calculated cycle of thermal atomic layer deposition (ALD), in growth on one face of the film itself, so it says nothing of nucleation on another material. Its values are calculated, and use a measurement only where they say so. The precursor and the process may never have been tried, and volatility wasn't calculated. * marks an adsorbed species, (g) a gas and (s) a solid. Formulas show which atoms are joined, and no multiple bonds.", "caveat": "In rev-vdW-DF2's tests of this slab with Cl, CO and an adatom, a finer k-mesh than the energies' moved an energy of adsorption by up to 0.07 eV (5.8%), a wider cell (where the site was the same) by 0.02 eV (1.8%), and more held layers by 0.10 eV (8.0%), where the percentages are of those energies' mean size. The film is taken to be this form of the crystal, though it may grow in another, or be amorphous.", "series": ["Thermal ALD on θ-CuAl₂(001) with AlH(CH3)2, in which the metal's precursor changes", "Thermal ALD on θ-CuAl₂(001) from Cu(acac)2, in which the co-reactant changes", "Thermal ALD from Cu(acac)2 and AlH(CH3)2, in which the film or its face changes"], "conditions": "Cu(acac)2 at 10 Pa for 2 s, then AlH(CH3)2 at 100 Pa for 10 s, each followed by 5 s in vacuum. Single AlH(CH3)2 units are in equilibrium with larger molecules, which are taken to land as such units with no barrier.", "method": {"slab": "The slab was cut from the crystal at rev-vdW-DF2's lattice (a = 6.044, c = 4.870 Å), and is 7.1 Å thick, with its lowest 55% of atoms held and Al outermost. In rev-vdW-DF2 it had the lowest surface energy of 29 endings of 9 low-index faces that aren't polar, each in its smallest cell, at chemical potentials midway between those of the film's equilibria with its two neighbouring solids.", "dft": "Plane-wave PAW DFT in our DFT code. Each adsorbed fragment and each step was calculated alone on a slab about 11 to 14 Å wide. Learned potentials proposed poses and paths, and rev-vdW-DF2 gave the structures and the adsorbates' harmonic vibrations. r²SCAN+rVV10, optB88-vdW and RPBE are single points on those. optB88-vdW is close kin to rev-vdW-DF2, so their agreement shows little. RPBE has no dispersion, and can leave a molecule unbound on those structures, which acts as a false barrier to its landing, so its kinetics means little for bulky precursors.", "network": "The steps were listed by rule: the loss of each ligand, the scissions of small fragments, chosen transfers of H and of ligands, and the ways to volatile products. A step outside that list may be faster. A metal complex or silane that any of our cycles doses is taken only in the pose in which it lands, even where a step makes it on the face. Some have a form that is lower by 0.2 to about 2 eV, so such a step can be far too slow. A larger ligand breaks down only by the one or two routes that a rough search with the learned potential PET-MAD found easiest, and takes H in one order. That choice matters: for one Ru precursor, adding other cycles' carbon fragments cut the growth 7 to 600 times, and the precursor's own deposition thousands of times. The co-reactant by itself runs on all this cycle's steps, which depend on the precursor's ligands, so its own deposit, and whether growth counts as self-limited, can differ greatly between cycles on one face.", "rates": "Harmonic transition-state theory, on the adsorbates' own modes less a saddle's lowest, with those under 50 cm⁻¹ raised to that, and ideal gases with their full entropy. There's no tunnelling, and equivalent paths count once. Diffusion and a molecule's landing in its adsorbed state are assumed to have no barrier. An atom joins or leaves a solid, with no barrier, as a bare adatom. On a flat face a lone one usually lies well above the solid, so the last ligand may leave more easily at a real step or island. A metal atom can also do so with one of the face's O, as at a kink, and in a further run with one halogen. Either can give etching, which may or may not be real. Where DFT's layers of a compound film's own elements, or of Al or Zn, gather into islands, atoms also pass straight between those and the solids, which can speed etching as well as growth, though a step's values are a lone adatom's. Other atoms first have to leave theirs.", "simulation": "Our own mean-field rate equations, with 15 sites a nm² and nothing fitted to measurements, ran from the clean face for up to 100 cycles. Residues can go on building up for thousands, so even a growth that isn't marked as still changing may later fall, or stop. By-products never return, one with a metal, Si or B but no C or H leaves no faster than its vapour pressure in that functional allows (where it isn't also a reactant, and the calculated solids and 100 Pa of O2 can make it up; RPBE's is often many powers of ten above the others', and can give false etching), and the face keeps its structure. In a cycle, residues stay on top and block the face, and a solid that their chemical potentials favour is only noted. The precursor was also run by itself, on the steps that all its cycles on this face share, and once more with its metal's carbides, nitrides, oxides and phosphides free to grow and one atomic layer of the film within reach. Any carbon of its own can also become graphite, with no barrier, in a third such run, and in no other. In those three its own O, and its N except on a nitride, are crowded as its other fragments are. No other solid has a surface of its own, so the model can miss the growth of an oxide that ends a real window. The cycles ended sooner only where they repeated exactly, or were very slow to integrate. Any others are marked as still changing if their deposit varied by over 5% plus 0.005 atoms a nm² in the last 30, unless they swing. A swing's mean can depend on the time steps. The metal and each calculated compound of the film's two elements can grow, with no barrier to nucleation or to mixing, though a bare metal atom reaches a compound only through its pure solid, and one atomic layer of the earlier film can react in each cycle, or in the whole of a reactant's run by itself. Many windows rest on that depth. Bare foreign adatoms that are under 1e-20 a site name no solid, unless the face also holds islands of them, or bare carbon chains.", "crowding": "A fragment's binding weakens as in DFT's layers of it, or of one with the same two or more atoms other than H, and steeply beyond the densest, which a small cell can make too sharp for a large ligand. Any other, and NH3, is raised by the layer's spreading pressure times its van der Waals footprint, and if it's volatile by at most its binding. Any attraction in DFT's layers is left out, unless single atoms gather into islands. A gas with a calculated vapour pressure counts as volatile above 1e-4 Pa, a sharp switch that can itself start or stop the growth. Only this cycle's own layers lend their curves, so another cycle on this face may crowd the same fragment differently. A molecule that may lie on top of the layer takes almost no room, so one that evaporates slowly can pile up past a layer. A metal complex's saddle is raised as its reactants are, and any other by the mean of its two sides. There are no hydrogen bonds between unlike species, so NH3 and H2O are hindered too much. In 5678 of our rev-vdW-DF2 calculations of a fragment or a saddle in a layer of another, made after this rule was chosen, the mean rise was 0.52 eV, and 0.80 eV by this rule, whose mean error was 0.50 eV (77% of the rises' mean size). 40% of those layers were of O, CO, Cl or F, and 75% on pure metals. A full layer can jam, since a step's products need their whole size in it, which can give a false lack of growth. Growth can be very sensitive to those sizes: making one residue 7% smaller cut one cycle's a hundredfold, and giving fragments that differ only in H their own sizes, in place of one, moved some onsets by over 200 K, in several functionals alike. The model also assumes that H crowds only H, that bare metal atoms crowd only each other, that a co-reactant's own O, N, halogen, Si, B, Al or Zn species crowd only each other (but for O beside a halide or oxide precursor), and that all the rest crowd each other. In DFT's layers those groups do crowd each other. The assumption stands in for a real layer's defects and for reactions on top of it, so the groups' amounts can add up to more than a real face holds. One further run has a single group. Where a layer was calculated in two cells, and its lone fragment binds more strongly in the wider one than in the narrower, that gain is left out, as is any smaller repulsion."}, "checks_against_measurements": ["This model missed our pass mark against published processes (70% of each outcome right, and temperatures within 50 K, better than guessing their median and 75% in order). So did an earlier version, whose cases guided its changes. It ran at its own doses, on flat faces, and is fitted to no case, but wasn't built blind to any. Growth counted, self-limited or not, at any temperature that the paper tried, unless one foreign solid stayed favoured. The figures are rev-vdW-DF2's. Its new cases are too few for a pass. Of 6 processes that grew the metal, it grew it in 3, but all of those are just old cases with one more dose. In 6 that grew an oxide or a nitride, it grew no metal, but nothing else either. For 7 precursors, its temperatures of decomposition were a mean 219 K from the published ones (42% of the absolute temperature; +162 K with its sign), or 120 K (23%; +40 K) if their carbon can become graphite, against 85 K for guessing their median. Many of the published ones are only upper bounds, and one is disputed. On the old cases, which are no test of the changes, it grew the metal in 19 of the 24 that did (RPBE in 4, and rev-vdW-DF2 in 2 if every adsorbate crowds every other), and wrongly in 3 of the 11 that didn't. It was off by 78 K (16%; +58 K) in 18 lowest reported temperatures of growth, against 47 K for guessing, and by 267 K (50%; +255 K) in 8 of decomposition, or 126 K (24%; +37 K) with graphite, against 86 K. Temperatures outside 50 to 650 °C count as those ends, and without graphite 9 of the 15 precursors didn't decompose below 650 °C. Most of the processes that grew the metal burn the ligands of Ru, Rh or Ir, and none confirms the model's growth from a chloride, or of a silicide or an aluminide.", "Against the tabulated enthalpies of 26 whole reactions of 12 precursors (halides, carbonyls and RuO₄), for each molecule of precursor, the mean absolute error was 1.57 eV (47% of the mean size) in rev-vdW-DF2, 1.59 (47%) in r²SCAN+rVV10, 1.94 (57%) in optB88-vdW and 1.76 (52%) in RPBE. Every one was too far uphill in every method, so the methods' spread doesn't show this error. VASP repeated three of them in all but RPBE, and was a further 0.05 to 0.36 eV uphill (2% to 13% of the error). In rev-vdW-DF2, 93 differences between them of over 0.3 eV (5.1 on average) were 15% off, and 95% had the right sign. So rev-vdW-DF2 missed our pass mark (0.5 eV and 15%). For 3 that burn two precursors' ligands, the mean absolute error was 5.53 eV (8.9% of the mean size) in rev-vdW-DF2, 4.46 (7.1%) in r²SCAN+rVV10, 5.67 (9.1%) in optB88-vdW and 4.88 (7.8%) in RPBE. So rev-vdW-DF2 missed our pass mark (the same).", "Against 15 barriers of small molecules on Ru, Rh, Ir and NiAl, derived from measurements (three are those of functionals that match molecular beams, one of them RPBE), the mean absolute error was 0.41 eV (46% of the mean size) in rev-vdW-DF2, 0.50 (55%) in r²SCAN+rVV10, 0.35 (39%) in optB88-vdW and 0.16 (18%) in RPBE. On average rev-vdW-DF2 put the 7 from the gas 0.56 eV (77%) too low, the 5 splittings on the surface 0.29 eV (31%) too low and the 3 recombinations 0.28 eV (22%) too high. In rev-vdW-DF2, 29 differences between them of over 0.2 eV (0.87 on average) were 58% off, and 86% had the right sign. So rev-vdW-DF2 missed our pass mark (0.2 eV and 25%, with differences under 50% off and 85% right in sign). RPBE met it. Trends between faces are barely tested. No measured case had a halogen, a precursor or a large ligand, or was on Mo or a silicide.", "Against 9 binding energies of H, O and small molecules on Ru, Rh and Ir, derived from measurements, the mean absolute error was 0.33 eV (29% of the mean size) in rev-vdW-DF2, 0.49 (43%) in r²SCAN+rVV10, 0.33 (29%) in optB88-vdW and 0.29 (25%) in RPBE. In rev-vdW-DF2, all of them were too strong. RPBE's error is mostly that of NH₃ and two alkanes, which it binds too weakly or not at all. In rev-vdW-DF2, 7 differences between them of over 0.2 eV (0.61 on average) were 25% off, and 100% had the right sign. So rev-vdW-DF2 missed our pass mark (0.2 eV and 25%, with differences under 50% off and 85% right in sign). Trends between faces are barely tested. No measured case had a halogen, a precursor or a large ligand, or was on Mo or a compound."], "this_network": {"fragments": 80, "steps": {"with a saddle": 111, "dropped, since a fragment of theirs falls apart by itself": 1}, "layers": 14}, "how_steps_are_given": "Each functional's list is the reaction energy and the barrier (electronic, in eV), and log10 of the rate constant per second at 200, 300 and 400 °C. All are for the bare face, and count from reactants that lie apart, so crowding changes them. A rate is the constant times each reactant's coverage, and a landing's is for one site at its dose's pressure. The bonds and the prefactor are rev-vdW-DF2's, and the prefactor goes with the electronic barrier at 300 °C. The lists of fastest steps rank only scissions, chosen transfers and desorption, and not additions or most other reverse steps, which may be faster.", "cycle": {"simulation": "rev-vdW-DF2's at 50 °C", "outcome": "growth, off the film's composition, with solid Al2O3 favoured; the co-reactant by itself, from the clean face, goes on depositing its own metal", "its last cycle's balance for each Cu atom, to two figures, without traces but with side reactions, which an endless supply of gas can make huge": "Cu(acac)2(g) + 3.1 [AlH(CH3)2]2(g) + 0.5 [AlH(CH3)2]3(g) → 0.022 Cu9Al4(s) + 0.8 CuAl(s) + 0.46 Al(acac)(CH3)2(g) + 1.5 AlH2(acac)(g) + 4.8 Al(CH3)3(g) + 2.4 H2(g)", "route": "One closed route along that cycle's net flows, for one unit of CuAl. Others run beside it, so its net reaction needn't be the balance.", "net": {"reaction": "Cu(acac)2(g) + 7/2 [AlH(CH3)2]2(g) → CuAl(s) + Al(acac)(CH3)2(g) + AlH2(acac)(g) + 4 Al(CH3)3(g) + 5/2 H2(g)", "electronic energy, and free energy at 200, 300 and 400 °C with each gas at 1 bar, in eV": {"rev-vdW-DF2": [-2.48, -5.47, -6.03, -6.6], "r²SCAN+rVV10": [-2.14, -5.12, -5.69, -6.25], "optB88-vdW": [-2.26, -5.24, -5.81, -6.37], "RPBE": [-2.39, -5.38, -5.94, -6.51]}, "agreement": "The functionals agree on the sign at 300 °C, where they differ by up to 0.34 eV, or 6% of its mean size.", "by_other_methods": {"about": "Enthalpy at 298 K, partly from measurement. The gases and the solid's free atoms are in each method, in Gaussians, with rev-vdW-DF2's vibrations. The atoms condense by their elements' measured enthalpies of sublimation (CRC Handbook, 2000), and a compound forms from its elements in rev-vdW-DF2. It has no spin–orbit coupling, whose lowering of a heavy atom would put deposition further downhill. No rate or simulation uses it. Against the tabulated enthalpies of 12 reductions of gaseous halides and oxides by H₂, the mean absolute error was 0.46 eV (20% of the mean size) in ωB97M-V, 0.55 (23%) in ωB97M(2) and 0.35 (15%) in CCSD(T). So ωB97M-V missed our pass mark (0.5 eV and 15%). On the 26 reactions by which the slabs' methods were checked, the mean absolute error was 0.72 eV (21% of the mean size) in ωB97M-V, 0.85 (25%) in ωB97M(2) and 0.32 (9.4%) in CCSD(T). On the 3 that burn ligands, the mean absolute error was 1.68 eV (2.7% of the mean size) in ωB97M-V, 1.68 (2.7%) in ωB97M(2) and 0.32 (2.1%) in CCSD(T) (on the 1 that gave a value). No scored case had Rh or Ir.", "enthalpy_at_25_°C_eV": {"ωB97M-V": -2.59, "ωB97M(2)": -2.57}}}, "doses": [{"dose": "Cu(acac)2", "sum": "13/5 CuAl(s) + Cu(acac)2(g) + AlH2(CH3)* → 2/5 Cu9Al4(s) + AlH2(acac)(g) + Al(acac)(CH3)*", "steps": [{"step": "Cu(acac)2(g) → Cu(acac)2*", "rev-vdW-DF2": [-4.62, 0.0, 3.7, 3.7, 3.6], "r²SCAN+rVV10": [-4.73, 0.0, 3.7, 3.7, 3.6], "optB88-vdW": [-4.96, 0.0, 3.7, 3.7, 3.6], "RPBE": [-2.21, 0.0, 3.7, 3.7, 3.6]}, {"step": "Cu(acac)2* → Cu(acac)* + acac*, with no saddle by assumption", "note": "Many starts of Cu(acac)2* fell apart as they relaxed on the learned potential PET-MAD, so the simulation lets it split and rejoin with no saddle, beside any path that has one. DFT didn't test that.", "reaction_energy_eV": {"rev-vdW-DF2": -1.49, "r²SCAN+rVV10": -1.41, "optB88-vdW": -1.62, "RPBE": -1.33}}, {"step": "Cu(acac)* → Cu* + acac*", "rev-vdW-DF2": [-0.25, 0.25, 10.2, 10.6, 11.0], "r²SCAN+rVV10": [-0.4, 0.32, 9.5, 10.1, 10.5], "optB88-vdW": [-0.21, 0.32, 9.5, 10.1, 10.5], "RPBE": [-0.21, 0.23, 10.5, 10.9, 11.2], "bonds_at_the_saddle": "Cu–O 3.19 Å", "log10_prefactor": 12.9}, {"step": "AlH2(CH3)* → AlH(CH3)* + H*", "rev-vdW-DF2": [0.21, 0.36, 9.6, 10.2, 10.7], "r²SCAN+rVV10": [0.36, 0.51, 7.9, 8.9, 9.5], "optB88-vdW": [0.13, 0.34, 9.8, 10.4, 10.8], "RPBE": [0.15, 0.32, 10.0, 10.6, 11.0], "bonds_at_the_saddle": "Al–H 2.39 Å", "log10_prefactor": 13.4}, {"step": "AlH(CH3)* → Al(CH3)* + H*", "rev-vdW-DF2": [0.34, 0.5, 8.5, 9.4, 10.1], "r²SCAN+rVV10": [0.33, 0.6, 7.5, 8.6, 9.3], "optB88-vdW": [0.43, 0.48, 8.7, 9.6, 10.2], "RPBE": [0.37, 0.44, 9.2, 10.0, 10.6], "bonds_at_the_saddle": "Al–H 3.47 Å", "log10_prefactor": 13.9}, {"step": "Al(CH3)* + acac* → Al(acac)(CH3)*", "rev-vdW-DF2": [-0.58, 5.3, 6.5, 7.3], "r²SCAN+rVV10": [-0.56, 0.72, 4.3, 5.6, 6.5], "optB88-vdW": [0.6, 5.6, 6.7, 7.5], "RPBE": [-0.49, 0.85, 2.8, 4.4, 5.5], "bonds_at_the_saddle": "Al–O 2.52 Å", "log10_prefactor": 11.9}, {"step": "Cu* → Cu(s)", "reaction_energy_eV": {"rev-vdW-DF2": -0.4, "r²SCAN+rVV10": -0.4, "optB88-vdW": -0.36, "RPBE": -0.32}}, {"step": "9/5 CuAl(s) → 1/5 Cu9Al4(s) + Al*", "times": "13/9", "reaction_energy_eV": {"rev-vdW-DF2": 0.31, "r²SCAN+rVV10": 0.42, "optB88-vdW": 0.28, "RPBE": 0.26}}, {"step": "Al* + acac* → Al(acac)*", "note": "Its top is the highest of several saddles.", "rev-vdW-DF2": [0.39, 1.02, 2.3, 4.2, 5.5], "r²SCAN+rVV10": [0.44, 1.2, 0.3, 2.6, 4.1], "optB88-vdW": [0.34, 1.01, 2.4, 4.3, 5.6], "RPBE": [0.58, 1.2, 0.3, 2.6, 4.1], "bonds_at_the_saddle": "Al–O 2.36 Å", "log10_prefactor": 13.1}, {"step": "Al(acac)* + H* → AlH(acac)*", "rev-vdW-DF2": [-0.69, 0.3, 9.7, 10.3, 10.7], "r²SCAN+rVV10": [-0.81, 0.21, 10.7, 11.1, 11.4], "optB88-vdW": [-0.68, 0.43, 8.4, 9.1, 9.7], "RPBE": [-0.74, 0.34, 9.4, 10.0, 10.4], "bonds_at_the_saddle": "Al–H 2.85 Å", "log10_prefactor": 12.9}, {"step": "AlH(acac)* + H* → AlH2(acac)*", "rev-vdW-DF2": [-0.13, 0.63, 6.8, 7.8, 8.6], "r²SCAN+rVV10": [-0.31, 0.53, 7.8, 8.7, 9.4], "optB88-vdW": [-0.09, 0.76, 5.3, 6.7, 7.6], "RPBE": [-0.03, 0.67, 6.2, 7.4, 8.3], "bonds_at_the_saddle": "Al–H 2.12 Å", "log10_prefactor": 13.3}, {"step": "AlH2(acac)* → AlH2(acac)(g)", "rev-vdW-DF2": [2.23, 2.23, -3.5, 0.6, 3.4], "r²SCAN+rVV10": [2.51, 2.51, -6.5, -1.9, 1.3], "optB88-vdW": [2.42, 2.42, -5.5, -1.1, 2.0], "RPBE": [0.73, 0.73, 12.5, 13.1, 13.1], "log10_prefactor": 20.2}, {"step": "2/3 Cu(s) + Al* → 1/3 Cu2Al3(s)", "times": "3/2", "reaction_energy_eV": {"rev-vdW-DF2": -0.34, "r²SCAN+rVV10": -0.48, "optB88-vdW": -0.31, "RPBE": -0.3}}, {"step": "9/19 Cu2Al3(s) → 2/19 Cu9Al4(s) + Al*", "times": "19/18", "reaction_energy_eV": {"rev-vdW-DF2": 0.17, "r²SCAN+rVV10": 0.29, "optB88-vdW": 0.15, "RPBE": 0.12}}]}, {"dose": "AlH(CH3)2", "sum": "2/5 Cu9Al4(s) + Al(acac)(CH3)* + 7/2 [AlH(CH3)2]2(g) → 18/5 CuAl(s) + Al(acac)(CH3)2(g) + 4 Al(CH3)3(g) + AlH2(CH3)* + 5/2 H2(g)", "steps": [{"step": "[AlH(CH3)2]2(g) → 2 AlH(CH3)2*", "times": "7/2", "rev-vdW-DF2": [-1.52, 0.0, 4.8, 4.4, 2.9], "r²SCAN+rVV10": [-1.68, 0.0, 4.9, 4.8, 4.2], "optB88-vdW": [-1.56, 0.0, 4.8, 4.5, 3.1], "RPBE": [-0.58, 0.0, 4.7, 3.1, 1.5]}, {"step": "AlH(CH3)2* → Al(CH3)2* + H*", "times": "4", "rev-vdW-DF2": [0.43, 0.45, 8.0, 8.8, 9.4], "r²SCAN+rVV10": [0.43, 0.61, 7.0, 8.1, 8.9], "optB88-vdW": [0.48, 0.48, 7.5, 8.4, 9.1], "RPBE": [0.51, 0.51, 7.1, 8.1, 8.8], "bonds_at_the_saddle": "Al–H 2.59 Å", "log10_prefactor": 12.8}, {"step": "AlH(CH3)2* → AlH(CH3)* + CH3*", "times": "3", "rev-vdW-DF2": [-0.07, 0.17, 9.7, 10.0, 10.2], "r²SCAN+rVV10": [0.03, 0.1, 10.4, 10.6, 10.7], "optB88-vdW": [-0.15, 0.22, 9.1, 9.5, 9.8], "RPBE": [-0.19, 0.28, 8.5, 9.0, 9.4], "bonds_at_the_saddle": "Al–C 2.66 Å", "log10_prefactor": 11.5}, {"step": "AlH(CH3)* → Al(CH3)* + H*", "times": "2", "values": "as above"}, {"step": "AlH(CH3)* + H* → AlH2(CH3)*", "rev-vdW-DF2": [-0.21, 0.15, 11.4, 11.7, 11.9], "r²SCAN+rVV10": [-0.36, 0.15, 11.4, 11.7, 11.9], "optB88-vdW": [-0.13, 0.22, 10.7, 11.1, 11.4], "RPBE": [-0.15, 0.16, 11.3, 11.6, 11.8], "bonds_at_the_saddle": "Al–H 2.39 Å", "log10_prefactor": 13.0}, {"step": "Al(CH3)* → Al* + CH3*", "times": "2", "rev-vdW-DF2": [-0.18, 0.32, 8.5, 9.1, 9.4], "r²SCAN+rVV10": [-0.04, 0.44, 7.2, 8.0, 8.5], "optB88-vdW": [-0.23, 0.31, 8.6, 9.1, 9.5], "RPBE": [-0.16, 0.45, 7.1, 7.9, 8.5], "bonds_at_the_saddle": "Al–C 2.38 Å", "log10_prefactor": 11.9}, {"step": "Al(acac)(CH3)* + CH3* → Al(acac)(CH3)2*", "rev-vdW-DF2": [0.14, 0.6, 5.1, 6.2, 7.0], "r²SCAN+rVV10": [0.19, 0.45, 6.7, 7.6, 8.1], "optB88-vdW": [0.14, 0.65, 4.5, 5.7, 6.6], "RPBE": [0.32, 0.96, 1.3, 3.1, 4.3], "bonds_at_the_saddle": "Al–C 2.72 Å", "log10_prefactor": 11.5}, {"step": "Al(acac)(CH3)2* → Al(acac)(CH3)2(g)", "rev-vdW-DF2": [1.95, 1.95, 0.0, 3.6, 6.0], "r²SCAN+rVV10": [1.99, 1.99, -0.4, 3.2, 5.7], "optB88-vdW": [2.14, 2.14, -2.0, 1.9, 4.6], "RPBE": [0.24, 0.24, 13.0, 13.1, 13.1], "log10_prefactor": 20.7}, {"step": "Al(CH3)2* + CH3* → Al(CH3)3*", "times": "4", "rev-vdW-DF2": [0.06, 0.23, 9.2, 9.7, 10.0], "r²SCAN+rVV10": [0.05, 0.16, 10.0, 10.3, 10.5], "optB88-vdW": [0.02, 0.25, 9.0, 9.4, 9.8], "RPBE": [0.09, 0.38, 7.6, 8.3, 8.8], "bonds_at_the_saddle": "Al–C 2.66 Å", "log10_prefactor": 11.6}, {"step": "Al(CH3)3* → Al(CH3)3(g)", "times": "4", "rev-vdW-DF2": [0.98, 0.98, 7.4, 9.1, 10.2], "r²SCAN+rVV10": [1.14, 1.14, 5.8, 7.7, 9.1], "optB88-vdW": [1.03, 1.03, 6.9, 8.7, 9.9], "RPBE": [0.21, 0.21, 13.0, 13.1, 13.1], "log10_prefactor": 17.7}, {"step": "1/5 Cu9Al4(s) + Al* → 9/5 CuAl(s)", "times": "2", "reaction_energy_eV": {"rev-vdW-DF2": -0.31, "r²SCAN+rVV10": -0.42, "optB88-vdW": -0.28, "RPBE": -0.26}}, {"step": "2 H* → H2*", "times": "5/2", "rev-vdW-DF2": [0.13, 0.76, 5.3, 6.6, 7.6], "r²SCAN+rVV10": [0.1, 0.66, 6.5, 7.6, 8.4], "optB88-vdW": [0.22, 0.9, 3.9, 5.5, 6.6], "RPBE": [0.07, 0.81, 4.8, 6.2, 7.2], "bonds_at_the_saddle": "H–H 1.10 Å", "log10_prefactor": 13.3}, {"step": "H2* → H2(g)", "times": "5/2", "rev-vdW-DF2": [0.05, 0.05, 11.3, 11.2, 11.2], "r²SCAN+rVV10": [0.05, 0.05, 11.3, 11.3, 11.2], "optB88-vdW": [0.06, 0.06, 11.2, 11.1, 11.1], "RPBE": [-0.01, 0.0, 12.0, 11.8, 11.6], "log10_prefactor": 11.7}]}]}, "competing_reactions": {"fastest_steps_of_each_reactant_and_ligand": {"Cu(acac)2*": [{"step": "Cu(acac)2* → Cu(acac)* + acac*, with no saddle by assumption", "values": "as above"}, {"step": "Cu(acac)2* → Cu(acac)* + acac*", "rev-vdW-DF2": [-1.49, 0.43, 8.3, 9.1, 9.7], "r²SCAN+rVV10": [-1.41, 0.55, 7.1, 8.1, 8.8], "optB88-vdW": [-1.62, 0.45, 8.2, 9.0, 9.6], "RPBE": [-1.33, 0.27, 10.0, 10.5, 10.9], "bonds_at_the_saddle": "Cu–O 2.38 Å", "log10_prefactor": 12.9}, {"step": "Cu(acac)2* → Cu(CH3C(O)CHC(CH2)O)(acac)* + H*", "rev-vdW-DF2": [-0.53, 1.11, 3.1, 4.9, 6.2], "r²SCAN+rVV10": [-0.35, 1.38, 0.3, 2.6, 4.2], "optB88-vdW": [-0.65, 1.16, 2.6, 4.5, 5.8], "RPBE": [-0.37, 0.87, 5.7, 7.1, 8.0], "bonds_at_the_saddle": "C–H 1.62 Å", "log10_prefactor": 14.7}, {"step": "Cu(acac)2* → Cu(acac)2(g)", "rev-vdW-DF2": [4.62, 4.62, -29.0, -20.4, -14.5], "r²SCAN+rVV10": [4.73, 4.73, -30.2, -21.4, -15.3], "optB88-vdW": [4.96, 4.96, -32.6, -23.4, -17.0], "RPBE": [2.21, 2.21, -3.3, 0.8, 3.6], "log10_prefactor": 20.2}], "AlH(CH3)2*": [{"step": "AlH(CH3)2* → AlH(CH3)* + CH3*", "values": "as above"}, {"step": "AlH(CH3)2* → Al(CH3)2* + H*", "values": "as above"}, {"step": "AlH(CH3)2* → AlH(CH3)2(g)", "rev-vdW-DF2": [1.53, 1.53, 1.5, 4.2, 6.0], "r²SCAN+rVV10": [1.71, 1.71, -0.4, 2.6, 4.7], "optB88-vdW": [1.57, 1.57, 1.2, 3.9, 5.8], "RPBE": [0.97, 0.97, 7.5, 9.1, 10.2], "log10_prefactor": 17.7}], "acac*": [{"step": "acac* → CH3CCHC(CH3)O* + O*", "rev-vdW-DF2": [-1.26, 0.16, 11.9, 12.2, 12.4], "r²SCAN+rVV10": [-1.34, 0.15, 12.0, 12.3, 12.5], "optB88-vdW": [-1.3, 0.14, 12.2, 12.4, 12.6], "RPBE": [-1.32, 0.07, 12.9, 13.0, 13.1], "bonds_at_the_saddle": "C–O 1.92 Å", "log10_prefactor": 13.6}, {"step": "acac* → CH3C(O)CHC(CH2)O* + H*", "rev-vdW-DF2": [-0.05, 1.12, 2.3, 4.1, 5.3], "r²SCAN+rVV10": [0.03, 1.3, 0.5, 2.5, 4.0], "optB88-vdW": [-0.07, 1.08, 2.8, 4.5, 5.7], "RPBE": [0.06, 1.22, 1.3, 3.2, 4.6], "bonds_at_the_saddle": "C–H 1.75 Å", "log10_prefactor": 14.0}], "CH3*": [{"step": "CH3* → CH2* + H*", "rev-vdW-DF2": [-0.02, 1.47, -2.2, 0.3, 2.0], "r²SCAN+rVV10": [-0.15, 1.42, -1.6, 0.7, 2.4], "optB88-vdW": [-0.06, 1.52, -2.7, -0.1, 1.7], "RPBE": [0.11, 1.64, -4.0, -1.2, 0.8], "bonds_at_the_saddle": "C–H 1.74 Å", "log10_prefactor": 13.2}, {"step": "CH3* → CH3(g)", "rev-vdW-DF2": [2.27, 2.27, -7.6, -3.6, -0.8], "r²SCAN+rVV10": [2.11, 2.11, -5.8, -2.1, 0.4], "optB88-vdW": [2.3, 2.3, -7.8, -3.8, -1.0], "RPBE": [1.95, 1.95, -4.1, -0.8, 1.6], "log10_prefactor": 16.4}]}, "the_precursor_alone": {"about": "One dose and purge of the precursor on the clean face at 400 °C, in rev-vdW-DF2's simulation.", "gases_given_off_less_taken_up_per_nm2": {"H2(g)": 12, "CH2CCHCCH(g)": 8.2, "Cu(acac)2(g)": -5.2}, "left_on_each_nm2": {"O*": 16, "Al(acac)*": 2.3, "Al*": 0.73, "Cu*": 0.18}, "one_of_its_routes": "3 CuAl2(s) + Cu(acac)2(g) → 4 CuAl(s) + 2 Al(acac)*", "steps": [{"step": "Cu(acac)2(g) → Cu(acac)2*", "values": "as above"}, {"step": "Cu(acac)2* → Cu(acac)* + acac*, with no saddle by assumption", "values": "as above"}, {"step": "Cu(acac)* → Cu* + acac*", "values": "as above"}, {"step": "Cu* → Cu(s)", "values": "as above"}, {"step": "CuAl2(s) → CuAl(s) + Al*", "times": "3", "reaction_energy_eV": {"rev-vdW-DF2": 0.12, "r²SCAN+rVV10": 0.16, "optB88-vdW": 0.06, "RPBE": 0.08}}, {"step": "Al* + acac* → Al(acac)*", "times": "2", "values": "as above"}, {"step": "Cu(s) + Al* → CuAl(s)", "reaction_energy_eV": {"rev-vdW-DF2": -0.51, "r²SCAN+rVV10": -0.64, "optB88-vdW": -0.46, "RPBE": -0.46}}]}, "by_thermodynamics": {"about": "Each reactant's most favourable overall reaction by itself or with the film, whatever its rate, among the calculated solids and this network's gases, by rev-vdW-DF2's free energy at 300 °C.", "Cu(acac)2": {"reaction": "17 CuAl2(s) + Cu(acac)2(g) → 4/3 Al2O3(s) + 10/3 Al4C3(s) + 18 CuAl(s) + 7 H2(g)", "electronic energy, and free energy at 200, 300 and 400 °C with each gas at 1 bar, in eV": {"rev-vdW-DF2": [-17.34, -20.57, -20.88, -21.2], "r²SCAN+rVV10": [-19.8, -23.02, -23.34, -23.66], "optB88-vdW": [-19.95, -23.18, -23.49, -23.81], "RPBE": [-11.14, -14.36, -14.67, -14.99]}, "agreement": "The functionals agree on the sign at 300 °C, where they differ by up to 8.82 eV, or 43% of its mean size."}, "AlH(CH3)2": {"reaction": "5/3 CuAl2(s) + AlH(CH3)2(g) → 2/3 Al4C3(s) + 5/3 CuAl(s) + 7/2 H2(g)", "electronic energy, and free energy at 200, 300 and 400 °C with each gas at 1 bar, in eV": {"rev-vdW-DF2": [-0.55, -1.9, -2.07, -2.25], "r²SCAN+rVV10": [-0.7, -2.04, -2.22, -2.4], "optB88-vdW": [-0.76, -2.11, -2.28, -2.46], "RPBE": [0.45, -0.9, -1.07, -1.25]}, "agreement": "The functionals agree on the sign at 300 °C, where they differ by up to 1.21 eV, or 63% of its mean size."}}, "decomposition_in_the_gas": {"method": "Single points in Gaussian bases in our DFT code, on PBE0-D3(BJ) structures, for the single steps that a search with the learned potential OrbMol-v2 found likeliest. Saddles have transition-state theory's rates, and bonds that break without one a ceiling, from rejoining at every collision. The rates are for 10 Pa of the vapour in 100 Pa of N2, and are forward ones alone, so less is lost where the products rejoin. Surfaces, chains and routes of several steps aren't counted, and can be far faster. Against 5 measured rates of silanes' and aluminium alkyls' eliminations at high pressure, the rates were off by a mean factor of 18.1 in ωB97M-V, 19.8 in PBE0-D3(BJ) and 86.0 in r²SCAN-D4. As free-energy barriers, in ωB97M-V, 8 differences between them of over 0.2 eV (0.68 on average) were 29% off, and 100% had the right sign. So ωB97M-V missed our pass mark (tenfold, with differences under 50% off and 85% right in sign). No transition metal's rate was checked, nor the slowing at low pressure. These rates aren't in the simulation.", "Cu(acac)2": {"fastest_at_400_°C": "Cu(acac)2 → Cu(acac) + acac", "log10 of a ceiling on the calculated channels' forward rate per second at 200, 300 and 400 °C": {"ωB97M-V": [-11.2, -6.0, -2.1], "PBE0-D3(BJ)": [-11.6, -6.8, -3.0], "r²SCAN-D4": [-8.2, -4.2, -1.4], "ωB97M(2)": [-9.2, -4.1, -0.4]}}, "AlH(CH3)2": {"fastest_at_400_°C": "AlH(CH3)2 → AlH(CH3) + CH3", "log10 of a ceiling on the calculated channels' forward rate per second at 200, 300 and 400 °C": {"ωB97M-V": [-20.9, -14.0, -9.5], "PBE0-D3(BJ)": [-19.9, -12.5, -7.8], "r²SCAN-D4": [-18.8, -11.5, -6.9], "ωB97M(2)": [-21.1, -13.9, -9.3], "CCSD(T)": [-20.2, -13.2, -8.7]}, "notes_on_the_results": {"doubts": ["The splitting of Al2H2(CH3)4 or Al3H3(CH3)6 isn't counted as decomposition. In ωB97M-V, under 0.1% of the formula units in 10 Pa are single AlH(CH3)2 at 100 °C, and 99.9% at 400 °C. The total lacks their reactions with each other, and the oligomers' own channels."]}}}}, "simulated_growth": {"about": "Simulated every 25 °C. Growth is the metal's atoms a nm² in the last cycle, and counts from 0.15. It's unlimited, as in chemical vapour deposition, if it's over 30 or if a dose of the precursor by itself still deposits over a quarter as much after 200 to 1,900 s of it, on the shared steps, which lack any traps or routes that this cycle's add. That deposit may then still be changing, by tenfold or more. What one reactant deposits otherwise is named at about that share, and etching is a net loss of the metal. Such rates assume an endless supply of gas. Self-limited growth needn't be saturated, since the cycle may clear the residues that stop a reactant by itself. A window is where growth is self-limited, the metal's share of the deposit is within 9 at.% of the film's, the precursor doesn't go on depositing with its residues, and no foreign solid is named. One is named only if it's favoured at the end of every dose (in unlimited growth, of the precursor's), among the elements and the incomplete set of compounds, nearly all binary, that were calculated. The face also has to hold over one atom a nm² of each of its foreign elements, even if only in whole ligands, so a solid may be favoured within a window too. Of several, the one that gains most for each of its atoms is named, though another may be more stable. All four functionals put every checked deposition from a halide, a carbonyl or RuO4 too far uphill, by about half of its enthalpy's mean size, so a lack of growth, or etching, may be false even where they agree.", "doubt": "As the precursor lands, a ligand already lets go of much of its hold on the metal, so its binding includes that, and its first barriers aren't those of the whole molecule. Whether a search finds such a form is partly chance, and can make similar precursors' binding differ by over 2 eV. The precursor's carbon has no sink in the model's main runs, so any that stays shuts the face, and limits the growth by assumption. A lack of deposition by the precursor alone, or a window's upper end, is therefore no sign that it's stable. In the other limit, if its carbon can also become graphite with no barrier, which may be too easy, the precursor alone still stops up to 650 °C in rev-vdW-DF2. Other residues, or fragments that don't reach bare C, can still shut the face, so that is no sign of stability either. Near or below the simulated amounts of O*, DFT's layers rebuild the face or react, so their saturation is unsure, and a real face may go on reacting.", "rev-vdW-DF2": {"outcomes": {"50 to 75 °C": "growth, off the film's composition, with solid Al2O3 favoured; the co-reactant by itself, from the clean face, goes on depositing its own metal", "100 to 500 °C": "the cycles deposit an excess of the co-reactant's metal, with solid Al2O3 favoured; the co-reactant by itself, from the clean face, goes on depositing its own metal", "525 to 550 °C": "the cycles deposit an excess of the co-reactant's metal, with solid C favoured; the co-reactant by itself, from the clean face, goes on depositing its own metal", "575 to 600 °C": "the cycles deposit an excess of the co-reactant's metal, off the film's composition, with solid C favoured; the co-reactant by itself, from the clean face, goes on depositing its own metal", "625 to 650 °C": "the cycles deposit an excess of the co-reactant's metal, off the film's composition, with solid Al2O3 favoured; the co-reactant by itself, from the clean face, goes on depositing its own metal"}, "°C": [100, 150, 200, 250, 300, 350, 400], "Cu in a cycle": [0.093, 0, 0.017, 0, 0, 0, 0.015], "Al in a cycle": [1.3, 43, 700, 3900, 16000, 53000, 110000], "Cu from the precursor alone, with no sink for its carbon": [0, 0, 0, 0, 0, 0, 0], "Cu from the precursor alone, if its residues can form solids, and its carbon graphite, with no barrier": [0, 0, 0, 0, 0, 0, 0], "atoms from AlH(CH3)2 alone, in one dose after a long exposure of the clean face": [880, 13000, 110000, 620000, 2500000, 4500000, 4200000], "still_changing_in_the_last_cycle": "75 to 125, 175, 400 and 450 to 475 °C", "C left in broken ligands by its first dose": [12, 10, 0, 0, 0, 0, 0]}, "r²SCAN+rVV10": {"outcomes": {"50 to 75 °C": "no growth of CuAl2, with solid Al2O3 favoured; the co-reactant by itself, from the clean face, goes on depositing its own metal", "100 °C": "growth, with solid Al2O3 favoured; the co-reactant by itself, from the clean face, goes on depositing its own metal", "125 to 625 °C": "the cycles deposit an excess of the co-reactant's metal, with solid Al2O3 favoured; the co-reactant by itself, from the clean face, goes on depositing its own metal", "650 °C": "the cycles deposit an excess of the co-reactant's metal, off the film's composition, with solid Al2O3 favoured; the co-reactant by itself, from the clean face, goes on depositing its own metal"}, "°C": [100, 150, 200, 250, 300, 350, 400], "Cu in a cycle": [1.8, 0.015, 0, 0, 0, 0, 0], "Al in a cycle": [3.7, 120, 1500, 8600, 30000, 120000, 280000], "Cu from the precursor alone, with no sink for its carbon": [0, 0.011, 0, 0, 0, 0, 0], "Cu from the precursor alone, if its residues can form solids, and its carbon graphite, with no barrier": [0, 0.011, 0, 0, 0, 0, 0], "atoms from AlH(CH3)2 alone, in one dose after a long exposure of the clean face": [900, 14000, 28000, 290000, 2000000, 5700000, 4800000], "still_changing_in_the_last_cycle": "100 to 125, 225, 275 to 300 and 450 °C", "C left in broken ligands by its first dose": [12, 12, 10, 0, 0, 0, 0.016], "at_75_°C_where_the_cycles_give_no_growth": {"left_on_each_nm2": {"Al*": 6.4, "O*": 4.8, "CH3CCHCCH2*": 2.4, "AlH2(CH3)*": 1.7}, "most_limiting_step": "None was found within a few cycles, but making 2 H* → H2* ten times faster both ways helps later. Over the last 20 of 200 more cycles the mean growth is 0.01 with that haste, and 0.006 without. No other step was followed so long."}}, "optB88-vdW": {"outcomes": {"50 to 150 °C": "no growth of CuAl2, with solid Al2O3 favoured; the co-reactant by itself, from the clean face, goes on depositing its own metal", "175 to 525 °C": "the cycles deposit an excess of the co-reactant's metal, with solid Al2O3 favoured; the co-reactant by itself, from the clean face, goes on depositing its own metal", "550 to 650 °C": "the cycles deposit an excess of the co-reactant's metal, off the film's composition, with solid Al2O3 favoured; the co-reactant by itself, from the clean face, goes on depositing its own metal"}, "°C": [100, 150, 200, 250, 300, 350, 400], "Cu in a cycle": [0.031, 0.088, 0.027, 0, 0, 0, 0], "Al in a cycle": [0.029, 0.98, 16, 130, 880, 3200, 9800], "Cu from the precursor alone, with no sink for its carbon": [0, 0, 0, 0, 0, 0, 0], "Cu from the precursor alone, if its residues can form solids, and its carbon graphite, with no barrier": [0, 0, 0, 0, 0, 0, 0], "atoms from AlH(CH3)2 alone, in one dose after a long exposure of the clean face": [28, 500, 5300, 38000, 180000, 670000, 1500000], "still_changing_in_the_last_cycle": "100 to 150 and 200 °C", "earlier_cycles_that_did_grow_where_the_last_doesn't,_if_ten_or_more": {"75 °C": 12, "100 °C": 41, "125 °C": 18, "150 °C": 48}, "C left in broken ligands by its first dose": [12, 11, 0, 0, 0, 0, 0], "at_150_°C_where_the_cycles_give_no_growth": {"left_on_each_nm2": {"O*": 16, "Al*": 12, "AlH(CH3)*": 2.8, "AlH(acac)*": 0.5}, "most_limiting_step": "None was confirmed. Making Cu(acac)2* → Cu(acac)* + acac* ten times faster both ways raises the growth a few cycles later from 0.083 to 0.36, the most of 15 tried that pile up no residue, but that gain fades. Over the last 20 of 200 more cycles the mean growth is 0.057 with that haste, and 0.036 without. No other step was followed so long."}}, "RPBE": {"outcomes": {"50 to 125 °C": "no growth of CuAl2, with solid Al2O3 favoured; the co-reactant by itself, from the clean face, goes on depositing its own metal", "150 to 650 °C": "the cycles deposit an excess of the co-reactant's metal, with solid Al2O3 favoured; the co-reactant by itself, from the clean face, goes on depositing its own metal"}, "°C": [100, 150, 200, 250, 300, 350, 400], "Cu in a cycle": [0, 0, 0, 0, 0, 0, 0], "Al in a cycle": [0.42, 1.3, 9.9, 38, 70, 180, 850], "Cu from the precursor alone, with no sink for its carbon": [0, 0.0052, 0, 0, 0, 0, 0], "Cu from the precursor alone, if its residues can form solids, and its carbon graphite, with no barrier": [0, 0.0052, 0, 0, 0, 0, 0], "atoms from AlH(CH3)2 alone, in one dose after a long exposure of the clean face": [2.6, 48, 320, 810, 1100, 1200, 1700], "still_changing_in_the_last_cycle": "50, 125 and 300 to 325 °C", "earlier_cycles_that_did_grow_where_the_last_doesn't,_if_ten_or_more": {"125 °C": 18}, "C left in broken ligands by its first dose": [10, 10, 8.7, 0, 0, 0, 0], "at_125_°C_where_the_cycles_give_no_growth": {"left_on_each_nm2": {"O*": 11, "Al*": 9.2}, "most_limiting_step": "None was confirmed. Making Cu(acac)2* → Cu(acac)* + acac* ten times faster both ways raises the growth a few cycles later from 5.5e-05 to 0.00013, the most of 19 tried that pile up no residue, but that gain fades. Over the last 20 of 200 more cycles the mean growth is 2.1e-05 with that haste, and 1.7e-05 without. No other step was followed so long."}}, "rev-vdW-DF2, if every adsorbate crowds every other": {"50 to 200 °C": "no growth of CuAl2, with solid Al2O3 favoured; the co-reactant by itself, from the clean face, goes on depositing its own metal", "225 °C": "no growth of CuAl2, with solid Al2O3 favoured", "250 to 550 °C": "no growth of CuAl2, with solid Al2O3 favoured; the co-reactant by itself, from the clean face, goes on depositing its own metal", "575 to 650 °C": "the cycles deposit an excess of the co-reactant's metal, with solid Al2O3 favoured; the co-reactant by itself, from the clean face, goes on depositing its own metal"}}, "one_simulated_cycle": {"about": "Cycle 100 of rev-vdW-DF2's simulation at 50 °C, on each nm². Only the largest amounts are given.", "doses": [{"dose": "Cu(acac)2", "gases_given_off_less_taken_up": {"AlH2(acac)(g)": 0.34, "Cu(acac)2(g)": -0.25, "[AlH(CH3)2]2(g)": 0.05, "Al(acac)(CH3)2(g)": 0.033, "CH2CCHCCH(g)": 0.0075}, "left_after_its_purge": {"O*": 5.7, "AlH(acac)*": 2.2, "CH3CCHCCH2*": 2.0, "CH3CCHCCH3*": 0.16, "Al(acac)(CH3)*": 0.076}, "change_in_solids": {"CuAl(s)": -0.82, "Cu9Al4(s)": 0.12}}, {"dose": "AlH(CH3)2", "gases_given_off_less_taken_up": {"Al(CH3)3(g)": 1.2, "[AlH(CH3)2]2(g)": -0.82, "H2(g)": 0.59, "[AlH(CH3)2]3(g)": -0.13, "Al(acac)(CH3)2(g)": 0.083, "AlH2(acac)(g)": 0.034}, "left_after_its_purge": {"O*": 5.7, "CH3CCHCCH2*": 2.0, "AlH(acac)*": 1.9, "H*": 0.22, "AlH2(acac)*": 0.22, "CH3CCHCCH3*": 0.15}, "change_in_solids": {"CuAl(s)": 1.0, "Cu9Al4(s)": -0.11}}], "atoms_still_piling_up_in_each_cycle": {"O": 0.011}}, "simulated_window_up_to_400_°C": {"rev-vdW-DF2": "none", "r²SCAN+rVV10": "none", "optB88-vdW": "none", "RPBE": "none", "agreement": "No functional has one.", "rev-vdW-DF2, if every adsorbate crowds every other": "none"}}